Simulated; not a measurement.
{"formula": "MgGa2O4", "space_group": "Imma", "property": "refractive index and optical absorption", "method": {"name": "r²SCAN by independent particles, moved to HSE06's gap, without excitons, local fields, phonons or spin–orbit coupling", "program": "dft", "known_error": "In our tests on 54 crystals with direct gaps over 1.2 eV, it missed the refractive index measured below the gap by 3% on average, while Abbe numbers were about a quarter too high, and absorption near the edge was often only half the measured."}, "notes": ["The remaining notes are on the crystal's structure and ground state.", "The gap in r²SCAN is typically 20 to 30% too narrow, by our tests."], "caution": "The crystal's structure or ground state is in some doubt; see the notes after the results.", "values": {"refractive_index_at_long_wavelengths": 1.82, "electronic_permittivity": 3.32, "refractive_index_at_589_nm": 1.85, "refractive_index_at_589_nm_by_polarisation": {"along a": 1.84, "along b": 1.85, "along c": 1.85}, "birefringence_at_long_wavelengths": 0.007, "birefringence_at_589_nm": 0.007, "abbe_number": 46, "onset_of_direct_absorption_at_1_per_μm_eV": 4.62, "onset_above_band_gap_eV": 0.07, "onset_of_direct_absorption_at_10_per_μm_eV": 5.5, "direct_absorption_at_589_nm_per_μm": 0, "efficiency_of_an_ideal_solar_cell_0.5_μm_thick_by_direct_absorption_percent": 0.0}, "measured": ["Measured on MgGa2O4 (spinel, Fd-3m): refractive index 2 (single crystal, at 300 nm, ellipsometry).", "Measured on MgGa2O4 (spinel, Fd-3m): refractive index 1.869 (single crystal, at 800 nm, ellipsometry).", "Measured on MgGa2O4 (spinel, Fd-3m): refractive index 1.88 (single crystal, at 600 nm, ellipsometry)."], "structure": {"cell": {"a": 5.814, "b": 5.898, "c": 8.241}, "sites": [["Mg", "4c", 0.25, 0.25, 0.25], ["Ga", "4a", 0, 0, 0], ["Ga", "4e", 0, 0.25, 0.6347], ["O", "8h", 0, 0.009, 0.2375], ["O", "8i", 0.2359, 0.25, 0.0003]], "relaxed_in": "r²SCAN", "starting_structure": "a calculated one from the Materials Project"}, "ground_state": {"method": "r²SCAN", "program": "dft", "energy_above_hull_meV_per_atom": 6, "magnetic_order": "none"}, "notes_on_the_results": {"notes": ["Every transition is moved up by 1.11 eV, which makes the least direct gap 4.55 eV, as in HSE06. That is also its band gap.", "The transition across r²SCAN's least direct gap, at Γ, is allowed: its Kane energy 2|p|²/m is 2.48 eV, as a mean over polarisations (7.4 along a, 0.00 along b and 0.00 along c).", "Some polarisation reaches 1 per μm at 4.56 eV, and at 4.84 eV all of them do, a spread of 0.28 eV. By axis, it is first reached at 4.56 eV along a, 4.84 eV along b and 4.80 eV along c.", "Up to 12 eV, the mean ε₂, smoothed, has peaks of 2.7 at 8.6 eV and 3.6 at 11.0 eV.", "The onsets share the error of HSE06's gap. In our tests on crystals other than halides to which it gave 4 to 6 eV, HSE06 missed 14 measured band gaps by 0.4 eV on average, nearly always too narrow, and 28 edges of absorption by as much, either way.", "The remaining notes are on the crystal's structure and ground state.", "The crystal lies 6 meV per atom above another structure of this formula, one from OQMD in space group P4_122."]}, "run_times": {"this_property": ["HSE06 single point with band energies (14 atoms, 48 k-points, bands at 4 k-points): 15 s on 16 vCPUs (AMD EPYC).", "r²SCAN single point with independent-particle optics, 2 runs (14 atoms, 5×5×5 k-mesh): 11 s (1 k-point for the optics, 21 empty bands) and 2.6 min (35 empty bands) on 4 vCPUs.", "Together these used 15 vCPU-minutes."]}}